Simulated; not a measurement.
{"formula": "Zr4Mn4Si7", "space_group": "I4/mmm", "property": "electric field gradients and quadrupole couplings", "method": {"name": "r²SCAN", "program": "dft", "known_error": "In our tests on 74 crystals, none a known magnet or with a U, 83 quadrupole couplings lay typically 10% from the measured ones, but small ones can be far off, and in four salts with nearly degenerate d orbitals Fe's Mössbauer splittings were mostly 1.6 to 3 times too large."}, "notes": ["The gradients are for atoms at rest. Vzz is the tensor's principal value of largest size. A coupling is the size of eQVzz/h, for the isotope's tabulated quadrupole moment Q (Stone, IAEA, INDC(NDS)-0833, 2021). A site's number counts its element's sites in the structure's order.", "The gradients are those of the magnetic state, whose order, uneven filling of the orbitals or slight distortion can give a site a gradient or an asymmetry that the structure's symmetry forbids. Where it makes a site's atoms differ, the largest is given. An NQR line leaves out the hyperfine field of that order, which would split it.", "The remaining notes are on the crystal's structure and ground state.", "r²SCAN can give a metal moments that are too large, or that the real one lacks, and can choose the wrong order."], "structure": {"cell": {"a": 13.18, "c": 5.115}, "sites": [["Zr", "8h", 0.362, 0.362, 0], ["Zr", "8i", 0.1965, 0, 0], ["Mn", "16k", 0.148, 0.648, 0.25], ["Si", "4e", 0, 0, 0.2488], ["Si", "8h", 0.2091, 0.2091, 0], ["Si", "8i", 0.4085, 0, 0], ["Si", "8j", 0.2035, 0.5, 0]], "relaxed_in": "r²SCAN", "starting_structure": "a calculated one from the Materials Cloud three-dimensional crystals database, as copied in the data set Massive Atomic Diversity"}, "values": {"sites": {"Zr1": {"Vzz_1e21_V_per_m2": 2.63, "asymmetry": 0.18, "isotope": "91Zr", "quadrupole_coupling_size_MHz": 11.2, "highest_NQR_line_MHz": 3.33}, "Zr2": {"Vzz_1e21_V_per_m2": 2.89, "asymmetry": 0.52, "isotope": "91Zr", "quadrupole_coupling_size_MHz": 12.3, "highest_NQR_line_MHz": 3.52}, "Mn": {"Vzz_1e21_V_per_m2": -2.67, "asymmetry": 0.54, "Vzz_axis": "along c (towards a neighbouring Mn)", "isotope": "55Mn", "quadrupole_coupling_size_MHz": 21.3, "highest_NQR_line_MHz": 6.08}, "Si1": {"Vzz_1e21_V_per_m2": 3.62, "asymmetry": 0.0}, "Si2": {"Vzz_1e21_V_per_m2": -3.06, "asymmetry": 0.63}, "Si3": {"Vzz_1e21_V_per_m2": 4.77, "asymmetry": 0.21}, "Si4": {"Vzz_1e21_V_per_m2": -3.96, "asymmetry": 0.23}}}, "ground_state": {"method": "r²SCAN", "program": "dft", "energy_above_hull_meV_per_atom": 5, "magnetic_order": "antiferromagnetic"}, "notes_on_the_results": {"notes": ["By Löwdin's projections, Mn's d orbitals hold 5.97 electrons, and dxy + dx²−y² − (dxz + dyz)/2 − dz² is +0.02, with z along the axis of Vzz. These counts move charge from anions to cations, so they compare only between sites with like neighbours, and to about 0.03 electron. A positive imbalance makes Vzz more positive, but uneven p orbitals, which aren't counted, often outweigh it.", "At Zr1, Zr2, Si1, Si2, Si3 and Si4, a coarser mesh of k-points may change the gradient by up to a quarter, or by 0.04 × 10²¹ V/m² where it is small."]}, "run_times": {"this_property": ["r²SCAN single point with electric field gradients, 2 runs (60 atoms, spin-polarised): 54 s (72 k-points) and 78 s (108 k-points) on 16 vCPUs (AMD EPYC).", "r²SCAN single point (60 atoms, 108 k-points, spin-polarised): 2.1 min on 16 vCPUs (AMD EPYC).", "Together these used 69 vCPU-minutes."]}}